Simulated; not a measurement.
{"formula": "TiP2O7", "space_group": "P2_1/c", "property": "electric field gradients and quadrupole couplings", "method": {"name": "r²SCAN", "program": "dft", "known_error": "In our tests on 74 crystals, 83 quadrupole couplings of various elements lay typically 10% from the measured ones, and within 25% four times in five, though small ones can be far off."}, "notes": ["The gradients are for atoms at rest. Vzz is the tensor's principal value of largest size. A coupling is the size of eQVzz/h, for the isotope's tabulated quadrupole moment Q (Stone, IAEA, INDC(NDS)-0833, 2021). A site's number counts its element's sites in the structure's order.", "The remaining notes are on the crystal's structure and ground state.", "In a wide-gap oxide of Ti, V, Nb, Ta, Mo or W, the gap in r²SCAN is typically 0 to 15% below the measured edge of absorption, by our tests."], "caution": "Some of these results are doubtful; see the notes after them.", "values": {"sites": {"Ti": {"Vzz_1e21_V_per_m2": -0.89, "asymmetry": 0.92, "Vzz_axis": "towards a neighbouring O", "isotope": "49Ti", "quadrupole_coupling_size_MHz": 5.29, "highest_NQR_line_MHz": 1.03}, "P1": {"Vzz_1e21_V_per_m2": 4.09, "asymmetry": 0.1}, "P2": {"Vzz_1e21_V_per_m2": 4.19, "asymmetry": 0.27}, "O1": {"Vzz_1e21_V_per_m2": 9.78, "asymmetry": 0.02, "isotope": "17O", "quadrupole_coupling_size_MHz": 6.05, "highest_NQR_line_MHz": 1.82}, "O2": {"Vzz_1e21_V_per_m2": 9.52, "asymmetry": 0.14, "isotope": "17O", "quadrupole_coupling_size_MHz": 5.89, "highest_NQR_line_MHz": 1.76}, "O3": {"Vzz_1e21_V_per_m2": 9.58, "asymmetry": 0.07, "isotope": "17O", "quadrupole_coupling_size_MHz": 5.93, "highest_NQR_line_MHz": 1.78}, "O4": {"Vzz_1e21_V_per_m2": 9.48, "asymmetry": 0.17, "isotope": "17O", "quadrupole_coupling_size_MHz": 5.87, "highest_NQR_line_MHz": 1.75}, "O5": {"Vzz_1e21_V_per_m2": 13.6, "asymmetry": 0.42, "isotope": "17O", "quadrupole_coupling_size_MHz": 8.42, "highest_NQR_line_MHz": 2.45}, "O6": {"Vzz_1e21_V_per_m2": 9.5, "asymmetry": 0.05, "isotope": "17O", "quadrupole_coupling_size_MHz": 5.88, "highest_NQR_line_MHz": 1.76}, "O7": {"Vzz_1e21_V_per_m2": 9.88, "asymmetry": 0.07, "isotope": "17O", "quadrupole_coupling_size_MHz": 6.12, "highest_NQR_line_MHz": 1.83}}}, "structure": {"cell": {"a": 5.065, "b": 12.515, "c": 9.523, "beta": 121.24}, "sites": [["Ti", "4e", 0.1198, 0.1498, 0.3427], ["P", "4e", 0.2905, 0.6917, 0.5635], ["P", "4e", 0.4023, 0.0225, 0.6952], ["O", "4e", 0.0395, 0.6811, 0.385], ["O", "4e", 0.1644, 0.5283, 0.225], ["O", "4e", 0.1849, 0.7416, 0.1583], ["O", "4e", 0.2687, 0.1128, 0.5713], ["O", "4e", 0.3418, 0.573, 0.6337], ["O", "4e", 0.4049, 0.2301, 0.9122], ["O", "4e", 0.4309, 0.0593, 0.3477]], "relaxed_in": "r²SCAN", "starting_structure": "a guess, made by putting other elements into another crystal's structure, and relaxing or resizing it with learned potentials"}, "ground_state": {"method": "r²SCAN", "program": "dft", "energy_above_hull_meV_per_atom": 0, "magnetic_order": "none"}, "notes_on_the_results": {"notes": ["Where the asymmetry is near 1, Vzz's sign and axis say little."]}, "run_times": {"this_property": ["r²SCAN single point with electric field gradients (40 atoms, 80 k-points): 22 s on 16 vCPUs (AMD EPYC)."]}}